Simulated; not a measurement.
{"formula": "HfPt2Ag", "space_group": "P4/mmm", "property": "electric field gradients and quadrupole couplings", "method": {"name": "r²SCAN", "program": "dft", "known_error": "These runs use's own PAW data, which differ from the ground state's."}, "notes": ["The gradients are for atoms at rest. Vzz is the tensor's principal value of largest size. A coupling is the size of eQVzz/h, for the isotope's tabulated quadrupole moment Q (Stone, IAEA, INDC(NDS)-0833, 2021).", "Spin–orbit coupling is left out, which can move the gradients at and beside Hf and Pt. In our tests it moved some heavy elements' by next to nothing, and Bi's in Bi₂Se₃ by over half.", "We haven't compared a gradient at Pt with measurement, so the known error doesn't cover it."], "caution": "Some of these results are doubtful; see the notes after them.", "values": {"sites": {"Hf": {"Vzz_1e21_V_per_m2": 12.1, "asymmetry": 0.0, "isotope": "177Hf", "quadrupole_coupling_size_MHz": 982, "highest_NQR_line_MHz": 210}, "Pt": {"Vzz_1e21_V_per_m2": -17.4, "asymmetry": 0.0, "Vzz_axis": "along c (towards a neighbouring Pt)"}, "Ag": {"Vzz_1e21_V_per_m2": 9.6, "asymmetry": 0.0}}}, "structure": {"cell": {"a": 3.437, "c": 5.744}, "sites": [["Hf", "1a", 0, 0, 0], ["Pt", "2h", 0.5, 0.5, 0.249], ["Ag", "1b", 0, 0, 0.5]], "relaxed_in": "r²SCAN", "starting_structure": "a calculated one from the Alexandria database"}, "ground_state": {"method": "r²SCAN", "program": "dft", "energy_above_hull_meV_per_atom": 61, "magnetic_order": "none"}, "notes_on_the_results": {"notes": ["By Löwdin's projections in the DFT code, Pt's d orbitals hold 9.03 electrons, and dxy + dx²−y² − (dxz + dyz)/2 − dz² is +0.08, with z along the axis of Vzz. These counts move charge from anions to cations, so they compare only between sites with like neighbours, and to about 0.03 electron. A positive imbalance makes Vzz more positive, but uneven p orbitals, which aren't counted, often outweigh it.", "The gradient at Pt is what is left of large parts that cancel.", "At Hf and Ag, a coarser mesh of k-points may change the gradient by up to a quarter, or by 0.04 × 10²¹ V/m² where it is small."]}, "run_times": {"this_property": ["r²SCAN single point with electric field gradients (4 atoms, 14,812 k-points): 2.4 min on 4 vCPUs (Intel Xeon).", "r²SCAN single point with electric field gradients on a coarser k-mesh as a check (4 atoms, 5,780 k-points): 34 s on 4 vCPUs (Intel Xeon).", "r²SCAN single point (4 atoms, 3,072 k-points): 27 s on 4 vCPUs (AMD EPYC).", "Together these used 13 vCPU-minutes."]}}